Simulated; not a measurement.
{"formula": "Gd2Zn2SbAsO2", "space_group": "P4mm", "property": "magnetic ordering temperature, exchange couplings and magnons", "method": {"name": "r²SCAN fit to collinear orders' energies, with a classical Monte Carlo", "program": "The DFT code and UppASD 6.0.2", "known_error": "Our tests had too few crystals with such spins to give its error."}, "notes": ["These values belong to the calculated collinear order, which may well not be the real one, and another order would have others.", "The couplings are from the energies of collinear orders, with the relaxed crystal held. 16 runs were made, in cells of up to 32 atoms. The k-meshes have 36 to 128 points.", "The model leaves out anisotropy, which can hold a collinear order against a small gain.", "The Curie–Weiss temperature is much rougher than an ordering temperature, and can have the wrong sign where couplings compete.", "A coupling's neighbours are the number of such pairs that an atom of its first site has, on average.", "With the same couplings, quantum spins S would have mean-field and Curie–Weiss temperatures (S + 1)/S times as large as these classical ones.", "The model leaves out the spins' dipolar energy, which matters where they order at a few kelvin.", "An element's sites are numbered as they come in the structure.", "The values leave out spin–orbit coupling.", "The remaining notes are on the crystal's structure and ground state.", "With spin–orbit coupling a gap in r²SCAN is usually too narrow, so it needn't be nearer the real one than the gap without.", "r²SCAN can choose the wrong magnetic order, or give one to a crystal that really has none."], "caution": "The crystal's structure or ground state is in some doubt; see the notes after the results.", "values": {"curie_temperature_K": null, "mean_field_temperature_K": null, "curie_weiss_temperature_K": -28, "model_keeps_the_order": false, "magnon_bandwidth_meV": null, "mean_spins_with_what_they_induce_μB": {"Gd1": 7.0, "Gd2": 7.0}, "chief_couplings": [{"pair": "Gd1–Gd2", "distance_Å": 3.6, "neighbours": 4, "spins": "opposed", "J_meV": -1.38}, {"pair": "Gd1–Gd2", "distance_Å": 6.74, "neighbours": 8, "spins": "opposed", "J_meV": 0.03}, {"pair": "Gd1–Gd2", "distance_Å": 7.56, "neighbours": 4, "spins": "opposed", "J_meV": 0.02}, {"pair": "Gd1–Gd1", "distance_Å": 4.03, "neighbours": 4, "spins": "parallel", "J_meV": -0.46}, {"pair": "Gd1–Gd1", "distance_Å": 5.7, "neighbours": 4, "spins": "parallel", "J_meV": 0.02}, {"pair": "Gd2–Gd2", "distance_Å": 4.03, "neighbours": 4, "spins": "parallel", "J_meV": -0.64}, {"pair": "Gd2–Gd2", "distance_Å": 5.7, "neighbours": 4, "spins": "parallel", "J_meV": 0.05}]}, "structure": {"cell": {"a": 4.032, "c": 9.197}, "sites": [["Gd", "1a", 0, 0, 0], ["Gd", "1b", 0.5, 0.5, 0.2382], ["Zn", "2c", 0.5, 0, 0.6411], ["Sb", "1a", 0, 0, 0.4474], ["As", "1b", 0.5, 0.5, 0.8118], ["O", "2c", 0.5, 0, 0.1196]], "relaxed_in": "r²SCAN", "starting_structure": "a calculated one from the Open Quantum Materials Database"}, "ground_state": {"method": "r²SCAN", "program": "dft", "energy_above_hull_meV_per_atom": 7, "magnetic_order": "ferrimagnetic", "kind_of_order_is_decided_in_this_method": false}, "notes_on_the_results": {"notes": ["They are fitted to E = −Σ J e·e over pairs of unit vectors, so a positive J favours parallel spins. There are 7 couplings, out to 7.6 Å, which take in those of longer bonds. The fit misses the energies by 0.01 meV per spin, where those energies span 5.4 meV per spin.", "All of one atom's couplings add up to: Gd1 +3.48, Gd2 +2.88 meV. In such a sum each counts as positive where it favours this order. In the model, parallel spins lie 5.2 meV per spin above this order, with the structure held.", "Cooled in UppASD, the model ends in another collinear order, 0.07 meV per spin below this order. That gain is 4.4% of the cooled state's energy. In that state the Gd1–Gd2 pairs at 7.56 Å that are opposed in this order have a mean cosine of +1.00.", "In a classical Monte Carlo (UppASD) the cooled state orders at 3.9 K, against 13 K in mean field. Since that state isn't the collinear order that was calculated, neither of its temperatures is given as a value.", "The remaining notes are on the crystal's structure and ground state.", "The magnetic order is undecided, since the lowest states are too close to rank with confidence. Its opposed Gd moments are equal, as in an antiferromagnet, and it counts as ferrimagnetic only because no symmetry relates their sites.", "Without spin–orbit coupling, a narrow gap in r²SCAN of a compound of Sb, Te, Hg or Tl can be too wide as well as too narrow."]}, "run_times": {"this_property": ["r²SCAN single point, 10 runs (spin-polarised): from 17 s (8 atoms, 128 k-points) to 80 s (16 atoms, 72 k-points) on 4 vCPUs (Intel Xeon), summing to 8.0 min.", "r²SCAN single point, 6 runs (spin-polarised): from 26 s (16 atoms, 72 k-points) to 85 s (32 atoms, 36 k-points) on 16 vCPUs (Intel Xeon), summing to 3.8 min.", "UppASD, classical Heisenberg Monte Carlo temperature scan with the model's ground state (2 spins and 24 couplings per cell, supercells of some thousands of spins): 21 s on 16 vCPUs (Intel Xeon).", "Together these used 98 vCPU-minutes."]}}